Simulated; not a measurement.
{"formula": "CdGeTeO6", "space_group": "P-31c", "property": "band gap", "method": {"name": "HSE06, without phonons or spin–orbit coupling, but for the values that name the coupling", "program": "dft", "known_error": "In our tests on 31 oxides and halides of Zn, Cd, Ga, In, Ge, Sn or Sb, HSE06's gap was nearly always narrower than the measured one, by 0.55 eV on average."}, "notes": ["HSE06's band edges were sought on its k-mesh, at points where the ground state's bands lie at or near their edges, and where its own levels pointed to a narrower gap. So a place that symmetry doesn't fix is usually taken from those bands, and is only rough.", "The change that spin–orbit coupling makes to the gap is from HSE06 made self-consistent with it.", "Coordinates of k are in the reciprocal axes of the conventional cell."], "values": {"band_gap_eV": 3.84, "gap_type": "indirect", "valence_top_at": "near k = (0.37, 0.25, 0.2)", "conduction_bottom_at": "Γ", "least_direct_gap_eV": 3.93, "least_direct_gap_at": "Γ", "band_gap_with_spin_orbit_eV": 3.84, "least_direct_gap_with_spin_orbit_eV": 3.92}, "structure": {"cell": {"a": 5.05, "c": 9.75}, "sites": [["Cd", "2b", 0, 0, 0], ["Ge", "2c", "1/3", "2/3", 0.25], ["Te", "2d", "2/3", "1/3", 0.25], ["O", "12i", 0.0046, 0.3731, 0.1418]], "relaxed_in": "r²SCAN", "starting_structure": "a calculated one from the Alexandria database"}, "ground_state": {"method": "r²SCAN", "program": "dft", "energy_above_hull_meV_per_atom": 0, "band_gap_eV": 2.78, "band_gap_with_spin_orbit_eV": 2.78, "magnetic_order": "none"}, "run_times": {"this_property": ["HSE06 single point with band energies, 2 runs (18 atoms): 26 s (32 k-points, bands at 1 k-point) and 47 s (48 k-points, bands at 4 k-points) on 16 vCPUs (Intel Xeon).", "HSE06+SOC single point with band energies (18 atoms, 32 k-points, bands at 1 k-point): 2.5 min on 32 vCPUs (Intel Xeon).", "Together these used 99 vCPU-minutes."]}}